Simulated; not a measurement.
{"formula": "Sc3Zr3TiN8", "space_group": "R-3m", "property": "optical response and colour of a metal", "method": {"name": "r²SCAN", "program": "dft", "known_error": "In our tests on 21 metals, its reflectance near 633 nm missed the measured one by 4 percentage points in the median, but by 19 to 28 in copper, TiN and AuAl₂, and in an earlier test by 38 in VN."}, "notes": ["The spectrum is that of independent particles, without local fields or spin–orbit coupling. The free electrons' damping isn't calculated, but taken as 0.1 eV. The transitions between bands are smeared by 0.1 eV, and their lifetimes, which would smooth peaks and dips, are left out.", "A reflectance is a flat surface's at normal incidence, and the colour is that of its mirror reflection in daylight. They and ε are means over polarisations. The film is free-standing and has that mean ε, and the sunlight is AM1.5G. The sphere is far smaller than the wavelength, and a value for a range is a mean over photon energy.", "The lowest plasmon is taken as the first energy at which ε₁ rises through zero with an ε₂ under 2, or under 5 if that zero is sharp. The strongest peak of energy loss can lie far higher."], "structure": {"cell": {"a": 6.345, "c": 15.537}, "sites": [["Sc", "9d", 0.5, 0, 0.5], ["Zr", "9e", 0.5, 0, 0], ["Ti", "3a", 0, 0, 0], ["N", "6c", 0, 0, 0.2499], ["N", "18h", 0.1566, 0.8434, 0.0766]], "relaxed_in": "r²SCAN", "starting_structure": "a calculated one from the Alexandria database"}, "values": {"unscreened_plasma_energy_of_free_electrons_eV": 3.71, "polarisation_of_plasmon_and_onset": "none, as they are those of the mean ε", "lowest_plasmon_eV": 1.19, "interband_onset_eV": null, "width_of_clear_window_above_plasmon_eV": 0.08, "reflectance_percent": {"450 nm": 36, "550 nm": 27, "633 nm": 21, "650 nm": 19}, "permittivity_at_633_nm": {"ε1": 7.0, "ε2": 0.82}, "interband_ε2": {"0.5 eV": 1.2, "0.75 eV": 0.32, "1 eV": 0.13, "1.25 eV": 0.84, "1.5 eV": 1.4, "2 eV": 0.72, "3 eV": 9.6, "5 eV": 8.0}, "colour_CIELAB": {"L*": 58, "a*": -2, "b*": -13, "C*": 13}, "sunlight_absorbed_by_an_opaque_piece_percent": 66, "daylight_through_a_10_nm_film_percent": 69, "width_of_hyperbolic_range_eV": 0.0, "absorption_of_a_small_sphere_in_water_um2_per_um3": {"400 to 700 nm": 6.2, "700 to 1350 nm": 16}, "mean_interband_ε2_from_800_to_2500_nm": 0.69}, "ground_state": {"method": "r²SCAN", "program": "dft", "energy_above_hull_meV_per_atom": 53, "magnetic_order": "none"}, "notes_on_the_results": {"notes": ["With the transitions between bands, the lowest plasmon lies at 1.19 eV, where the mean ε₁ rises through zero and ε₂, with the free electrons' part, is 1.2.", "Up to 8 eV, the mean ε₂ of the transitions between bands has local peaks of 1.7 at 1.4 eV, 9.6 at 3.0 eV, 8.1 at 5.1 eV and 11 at 6.8 eV. It is already over 1 at 0.3 eV, the lowest energy that is looked at, so no onset is given. But it falls under 1 higher up. Counting only energies below 5 eV, it stays there longest from 0.53 eV, and that stretch ends at 1.27 eV. It stays under 1 from the plasmon up to 1.27 eV, which is a clear window of 0.08 eV, less than the transitions are smeared by.", "At 633 nm, depending on the polarisation, it reflects 21% across c and 19% along c, a contrast of 2 points.", "Between 0.5 and 5 eV, a small sphere of it in water absorbs with its most prominent peak at 1.05 eV, where its cross-section for each volume is 87 μm² per μm³ and ε is −3.6 + 1.2i. The sphere's plasmon needs ε₁ near −3.5 and a small ε₂."]}, "run_times": {"this_property": ["r²SCAN single point with independent-particle optics (15 atoms, 7×7×7 k-mesh, 157 bands, k·p interpolation between the k-points): 1.7 min on 4 vCPUs (AMD EPYC)."]}}